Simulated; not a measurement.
{"material": "amorphous SiO₂/largely crystalline HfO₂ with an oxide layer of Y, at 3.6×10¹⁴ cations/cm²", "family": "thinner and thicker dipole layers between amorphous silica and largely crystalline hafnia", "design": {"dopant": "Y", "codopant": null, "share": 50, "cations": 4}, "added_cations_1e14_per_cm2": {"Y": 3.63}, "method": "Learned potentials made this structure. NEP89 quenched the two films, and PET-MAD relaxed them, and then, with every mass set to 25 u, melted the middle of the stack at 5000 K, held it at 3200 K for 4.5 ps, cooled it to 1400 K in 9 ps and then to 100 K, and relaxed it. r²SCAN at 500 eV (PAW, Γ point, dipole correction) then relaxed it for up to 12 steps, towards 0.12 eV/Å. Atoms tagged 0 stayed where the potentials put them, and those tagged 2 moved as one body. The undoped stacks' and crystalline oxides' values were calculated beforehand in the DFT code, with the same PAW files. A threshold shift is the vacuum step of a blank, which is the same stack with a layer of HfO₂, less this stack's. The blank's layer has as many cations as this one. What HSE06 adds to the blank is taken from a blank with eight. No cell was tested for whether bonds still join the silica to the hafnia.", "check_against_measurements": "At this dose the method failed its check. With La, Al and Y, mean shifts from the blank were 0.165 V off, where predicting no shift gives 0.166, though the three came out in the measured order. From the stack with no layer, which wasn't the check's zero, they were 0.05 V off. The measured values were interpolated or scaled from other doses, and the other elements and quantities are unchecked at this one. Measured with Y alone, in other stacks: −0.14 V for 0.1 nm of its oxide, and −0.22 V for 0.7 nm (Zheng et al., IEEE Transactions on Electron Devices, 2022).", "limits": "There is no silicon channel, gate metal or fixed charge, and the layer was put at the interface by hand. The potentials have no explicit long-range electrostatics. PET-MAD's energies favour large dipoles more than r²SCAN's do, so it probably exaggerates differences between layers. The slab's free faces can set its gap. The melt's height is fixed by an assumed volume for each oxide, which the added thickness mostly repeats.", "note": "This is one small glass. Its step scatters from glass to glass by 0.6 to 1.2 V, depending on the layer, so only the mean of many is a prediction. A state's shares are as the DFT code divides it among the atoms, and another division would give other shares.", "zero_of_the_shifts": "The blank only adds HfO₂ to HfO₂, which should shift nothing, yet its vacuum step lies 0.21 ± 0.05 V from that of the stack with no layer, for an unknown cause. So the zero of these shifts is unsure by about that much, and those from the blank were mostly more negative than the measured ones. This layer's mean shift is negative from the blank and positive from the stack with no layer, so the calculation doesn't show which way it moves a threshold.", "threshold_shift_of_all_cells_V": {"mean": -0.165, "standard_error": 0.071, "cells": 128, "mean_from_the_stack_with_no_layer": 0.048}, "r2SCAN": {"vacuum_step_hafnia_less_silica_eV": -2.581, "slab_gap_eV": 3.741, "highest_filled_state_shares": {"O": 0.96, "Si": 0.03, "Hf": 0.0, "Y": 0.01}, "lowest_empty_state_shares": {"O": 0.4, "Si": 0.0, "Hf": 0.6, "Y": 0.0}, "threshold_shift_V": 0.91, "largest_force_left_eV_per_angstrom": 0.07, "dopants": {"Y": {"effective_coordination_number": 4.93, "oxygen_bond_angstrom": 2.255, "share_of_its_oxygens_on_Si": 0.67, "share_of_its_oxygens_on_Hf": 0.56}}, "Si_O_Si_bridges": 39, "oxygens_on_one_Si": 18, "O_O_bonds": 0}, "structure_from_the_learned_potentials": {"cell_angstrom": [10.5, 10.5, 28.0], "elements": "O Si O O O O O O O O O O O Si Si Si O O Si Si O O O O Si Si O Si Si O Si O Si O O O O Si O Si Si O O O Si O O O O O Si O O O O O O O Si O Si O Si O O Si Si Si Si O O O Hf O O Hf Hf O O O O O O O O O O O O Hf O O O Hf O Hf O O O O O O Hf O Hf O O Hf Hf Hf O O Hf O O O Hf Hf O O O O Hf O Hf Hf O Hf O Hf O Hf O O Hf Hf O O O Hf O O O Hf O O O Y Y Y O O O Y", "tags": "0110011100010000110011011111000110010011100000101001011000011110001100111112112222211121222111121121222111221121222211221121212211222112221112121111111111", "positions_angstrom": [[9.02, 7.674, 6.139], [7.329, 7.734, 12.206], [1.726, 9.446, 9.776], [6.569, 7.898, 8.749], [5.704, 0.952, 7.791], [4.338, 10.249, 14.93], [6.976, 6.067, 12.287], [2.528, 1.569, 9.994], [7.184, 9.766, 6.201], [5.627, 4.313, 5.573], [6.888, 3.154, 7.458], [0.435, 2.335, 15.272], [9.786, 10.264, 6.098], [10.114, 6.482, 6.477], [3.222, 9.884, 6.419], [6.782, 3.162, 5.829], [8.16, 7.825, 13.56], [3.63, 7.93, 10.513], [4.653, 4.762, 6.839], [9.652, 3.538, 6.113], [5.464, 5.953, 10.292], [1.046, 7.014, 10.695], [3.261, 10.345, 7.971], [5.649, 2.241, 9.852], [5.467, 5.486, 11.837], [2.133, 7.876, 9.83], [5.083, 3.856, 14.566], [5.27, 5.117, 15.512], [9.175, 4.836, 8.735], [6.327, 1.685, 5.339], [5.993, 0.391, 6.267], [7.2, 10.397, 9.797], [4.449, 8.963, 11.445], [0.166, 2.249, 5.972], [3.303, 5.57, 6.414], [0.114, 5.663, 12.765], [5.41, 5.811, 7.804], [2.508, 6.942, 6.831], [3.473, 9.355, 12.682], [6.148, 0.808, 10.602], [7.686, 8.912, 9.428], [2.224, 7.022, 8.424], [3.272, 8.268, 6.339], [9.987, 6.098, 8.069], [8.67, 9.215, 6.629], [1.891, 0.118, 5.798], [8.13, 8.131, 10.812], [4.352, 3.371, 7.675], [4.82, 10.358, 10.691], [10.084, 5.055, 5.667], [0.534, 0.724, 6.501], [9.983, 4.744, 10.19], [1.067, 7.062, 6.12], [2.252, 3.312, 13.567], [5.345, 3.872, 11.899], [8.748, 9.251, 8.251], [8.274, 3.358, 5.258], [9.363, 3.619, 7.697], [5.638, 2.512, 8.264], [3.004, 1.94, 15.73], [3.535, 0.21, 13.558], [5.858, 8.417, 12.051], [0.587, 5.5, 11.178], [4.597, 10.316, 5.699], [0.81, 0.624, 8.131], [6.348, 6.304, 9.004], [1.872, 2.106, 14.584], [5.626, 0.346, 15.685], [2.168, 0.381, 9.021], [7.698, 5.417, 8.999], [6.836, 1.321, 11.931], [2.0, 4.68, 11.333], [0.142, 7.682, 17.474], [1.664, 6.34, 16.958], [7.101, 1.081, 18.88], [1.927, 0.882, 22.31], [1.994, 10.191, 18.64], [7.161, 9.064, 19.033], [3.676, 7.28, 22.741], [3.676, 10.088, 22.682], [7.175, 10.089, 22.69], [7.178, 2.031, 22.74], [3.676, 4.838, 22.687], [0.459, 0.947, 18.303], [7.303, 6.284, 18.703], [7.117, 3.76, 19.03], [8.916, 4.885, 20.734], [3.795, 8.982, 18.941], [8.925, 7.606, 20.926], [8.925, 0.884, 22.312], [5.425, 10.133, 20.728], [5.409, 1.441, 16.987], [0.106, 6.308, 18.969], [5.521, 10.289, 18.625], [3.888, 6.044, 15.561], [1.926, 6.132, 22.314], [8.787, 1.308, 17.125], [3.457, 6.252, 18.802], [8.915, 10.133, 20.728], [6.668, 5.932, 15.412], [7.174, 4.84, 22.695], [5.425, 4.884, 20.733], [5.427, 0.883, 22.314], [1.862, 3.581, 17.278], [5.442, 5.443, 18.734], [1.897, 8.893, 17.073], [3.676, 2.029, 22.74], [0.177, 3.469, 21.214], [7.221, 2.514, 17.442], [1.784, 5.047, 18.646], [1.924, 4.88, 20.732], [9.108, 9.017, 17.088], [3.678, 8.718, 21.211], [1.927, 2.354, 20.922], [5.426, 7.605, 20.929], [1.924, 10.129, 20.727], [3.402, 7.409, 17.17], [8.926, 5.159, 18.558], [0.174, 10.088, 22.68], [0.177, 7.28, 22.74], [5.331, 4.223, 17.037], [0.056, 3.727, 19.038], [0.177, 8.717, 21.21], [6.659, 1.22, 14.869], [7.176, 3.474, 21.217], [10.476, 2.56, 17.167], [7.178, 7.282, 22.742], [3.677, 3.469, 21.214], [0.18, 9.012, 19.111], [6.306, 2.621, 13.357], [0.178, 2.029, 22.739], [8.925, 6.135, 22.317], [5.429, 2.356, 20.928], [5.331, 7.084, 17.495], [8.908, 10.329, 18.561], [5.427, 6.134, 22.318], [8.926, 2.357, 20.926], [0.175, 4.839, 22.685], [6.054, 9.617, 16.675], [3.704, 2.671, 17.395], [3.722, 3.802, 19.112], [1.926, 7.603, 20.924], [8.806, 3.801, 17.015], [7.176, 8.723, 21.214], [7.86, 3.692, 13.704], [1.988, 0.673, 13.794], [4.306, 1.48, 12.93], [2.431, 5.447, 13.53], [8.547, 5.625, 14.004], [3.288, 2.869, 11.464], [3.526, 1.018, 18.544], [4.242, 6.076, 12.68], [9.229, 6.408, 16.739], [7.312, 7.653, 16.825]]}, "structure_after_r2SCAN": {"cell_angstrom": [10.5, 10.5, 28.0], "elements": "O Si O O O O O O O O O O O Si Si Si O O Si Si O O O O Si Si O Si Si O Si O Si O O O O Si O Si Si O O O Si O O O O O Si O O O O O O O Si O Si O Si O O Si Si Si Si O O O Hf O O Hf Hf O O O O O O O O O O O O Hf O O O Hf O Hf O O O O O O Hf O Hf O O Hf Hf Hf O O Hf O O O Hf Hf O O O O Hf O Hf Hf O Hf O Hf O Hf O O Hf Hf O O O Hf O O O Hf O O O Y Y Y O O O Y", "tags": "0110011100010000110011011111000110010011100000101001011000011110001100111112112222211121222111121121222111221121222211221121212211222112221112121111111111", "positions_angstrom": [[9.02, 7.674, 6.139], [7.267, 7.79, 12.219], [1.722, 9.462, 9.784], [6.569, 7.898, 8.749], [5.704, 0.952, 7.791], [4.206, 10.389, 14.869], [6.929, 6.125, 12.295], [2.524, 1.592, 9.971], [7.184, 9.766, 6.201], [5.627, 4.313, 5.573], [6.888, 3.154, 7.458], [0.258, 2.345, 15.198], [9.786, 10.264, 6.098], [10.114, 6.482, 6.477], [3.222, 9.884, 6.419], [6.782, 3.162, 5.829], [8.067, 7.882, 13.597], [3.589, 7.926, 10.53], [4.653, 4.762, 6.839], [9.652, 3.538, 6.113], [5.445, 6.002, 10.286], [0.976, 7.065, 10.665], [3.261, 10.345, 7.971], [5.642, 2.245, 9.854], [5.432, 5.54, 11.824], [2.106, 7.888, 9.816], [4.937, 3.904, 14.478], [5.085, 5.18, 15.406], [9.175, 4.836, 8.735], [6.327, 1.685, 5.339], [5.993, 0.391, 6.267], [7.184, 10.407, 9.811], [4.394, 8.992, 11.431], [0.166, 2.249, 5.972], [3.303, 5.57, 6.414], [0.06, 5.712, 12.738], [5.41, 5.811, 7.804], [2.508, 6.942, 6.831], [3.403, 9.419, 12.648], [6.11, 0.807, 10.599], [7.674, 8.925, 9.425], [2.224, 7.022, 8.424], [3.272, 8.268, 6.339], [9.987, 6.098, 8.069], [8.67, 9.215, 6.629], [1.891, 0.118, 5.798], [8.088, 8.164, 10.838], [4.352, 3.371, 7.675], [4.777, 10.363, 10.651], [10.084, 5.055, 5.667], [0.534, 0.724, 6.501], [9.951, 4.75, 10.196], [1.067, 7.062, 6.12], [2.078, 3.361, 13.477], [5.335, 3.922, 11.845], [8.748, 9.251, 8.251], [8.274, 3.358, 5.258], [9.363, 3.619, 7.697], [5.638, 2.512, 8.264], [2.824, 2.06, 15.651], [3.415, 0.302, 13.476], [5.794, 8.464, 12.077], [0.532, 5.554, 11.149], [4.597, 10.316, 5.699], [0.81, 0.624, 8.131], [6.348, 6.304, 9.004], [1.697, 2.162, 14.489], [5.462, 0.49, 15.655], [2.168, 0.381, 9.021], [7.698, 5.417, 8.999], [6.743, 1.297, 11.974], [1.964, 4.765, 11.275], [-0.089, 7.789, 17.369], [1.42, 6.426, 16.831], [6.874, 1.198, 18.794], [1.688, 1.029, 22.213], [1.762, 10.296, 18.544], [6.926, 9.182, 18.968], [3.437, 7.428, 22.645], [3.437, 10.235, 22.586], [6.936, 10.237, 22.594], [6.939, 2.178, 22.644], [3.438, 4.986, 22.591], [0.231, 1.05, 18.215], [7.077, 6.408, 18.561], [6.891, 3.884, 18.926], [8.677, 5.032, 20.637], [3.564, 9.12, 18.868], [8.686, 7.754, 20.83], [8.686, 1.032, 22.216], [5.186, 10.28, 20.632], [5.15, 1.521, 16.971], [-0.133, 6.426, 18.865], [5.298, 10.388, 18.544], [3.682, 6.086, 15.463], [1.688, 6.28, 22.218], [8.57, 1.403, 17.049], [3.215, 6.382, 18.671], [8.676, 10.281, 20.632], [6.473, 6.003, 15.322], [6.935, 4.988, 22.599], [5.186, 5.032, 20.637], [5.188, 1.03, 22.217], [1.623, 3.682, 17.2], [5.214, 5.577, 18.624], [1.676, 8.985, 16.977], [3.437, 2.176, 22.644], [-0.062, 3.616, 21.118], [6.999, 2.598, 17.33], [1.547, 5.168, 18.54], [1.685, 5.028, 20.635], [8.869, 9.108, 17.006], [3.439, 8.866, 21.115], [1.688, 2.501, 20.826], [5.188, 7.753, 20.832], [1.685, 10.276, 20.63], [3.168, 7.491, 17.02], [8.685, 5.265, 18.438], [-0.065, 10.236, 22.583], [-0.062, 7.428, 22.644], [5.108, 4.333, 16.947], [-0.186, 3.844, 18.942], [-0.062, 8.865, 21.114], [6.532, 1.437, 14.963], [6.937, 3.621, 21.121], [10.253, 2.647, 17.07], [6.939, 7.43, 22.646], [3.438, 3.617, 21.117], [-0.051, 9.12, 19.016], [6.233, 2.704, 13.301], [-0.061, 2.177, 22.643], [8.686, 6.282, 22.221], [5.19, 2.504, 20.832], [5.095, 7.218, 17.373], [8.671, 10.429, 18.463], [5.188, 6.281, 22.222], [8.688, 2.505, 20.83], [-0.064, 4.986, 22.589], [5.92, 9.748, 16.604], [3.469, 2.784, 17.323], [3.487, 3.95, 19.022], [1.687, 7.75, 20.828], [8.585, 3.892, 16.905], [6.937, 8.87, 21.118], [7.777, 3.765, 13.669], [1.861, 0.719, 13.729], [4.184, 1.568, 12.854], [2.339, 5.492, 13.462], [8.482, 5.684, 14.019], [3.242, 2.956, 11.366], [3.241, 1.157, 18.478], [4.201, 6.097, 12.676], [9.024, 6.492, 16.61], [7.084, 7.743, 16.653]]}, "run_times": ["melt and quench of 2 cells with the learned potential PET-MAD, 64 runs (154 atoms): 2,004 to 4,438 s each on 4 vCPUs (AMD EPYC, Intel Xeon).", "r²SCAN relaxation, 128 runs (154 atoms): 98 to 738 s each on 16 vCPUs (AMD EPYC, Intel Xeon).", "HSE06 single point, 4 runs (154 atoms): 364 to 607 s each on 16 vCPUs (AMD EPYC)."]}